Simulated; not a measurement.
{"formula": "Cd4P2I3", "space_group": "Pbca", "property": "relaxed structure and ground state", "method": {"name": "r²SCAN+D4", "program": "dft", "in_general": "The crystal is relaxed with density functional theory in a plane-wave PAW code, using r²SCAN+D4, with spin. That is r²SCAN, a meta-GGA functional, with the D4 correction for dispersion forces. DFT starts from a learned potential's guess (PET-MAD or PET-OMat) where that lies near the starting structure, and from the starting structure too where the guess goes far. A few collinear magnetic orders are tried wherever a moment survives, and the relaxation keeps the starting symmetry unless such an order lowers it. All this is at 0 K, for perfectly ordered crystals, without zero-point energy, spin–orbit coupling or a Hubbard U. D4 adds an attraction between pairs of atoms, whose strength goes by their elements, their numbers of neighbours and their estimated charges, and a term for triples. For many elements the pairs' strength can change abruptly with the number of neighbours, which put steps of up to 40 meV per atom in the energies of their measured crystals as we scaled the cells. Such steps turned up with Be, Na, Mg, K, Ca, Cr, Mn, Fe, Co, Ni, Rb, Sr, Tc, Ru, Pd, In, Sn, Cs, Ba, Eu, Re, Os, Tl and Pb, though seldom with some of them. Smaller ones, of up to about 7 meV per atom, also turned up with some of the other elements, most often Mo and W.", "caveats": ["Spin–orbit coupling, which is left out, may narrow this gap. In our tests on 207 iodides, pooled over methods from PBE and r²SCAN to hybrids and G₀W₀, it took 0.2 eV off the gap in the median, and up to 0.5."]}, "structure": {"cell": {"a": 12.648, "b": 12.96, "c": 12.737}, "sites": [["Cd", "8c", 0.0419, 0.2143, 0.071], ["Cd", "8c", 0.0876, 0.061, 0.791], ["Cd", "8c", 0.094, 0.5162, 0.9293], ["Cd", "8c", 0.2031, 0.5906, 0.5755], ["P", "8c", 0.0528, 0.5467, 0.4516], ["P", "8c", 0.0958, 0.1026, 0.5973], ["I", "8c", 0.0628, 0.7459, 0.6756], ["I", "8c", 0.1838, 0.0759, 0.2461], ["I", "8c", 0.2473, 0.6801, 0.9294]], "relaxed_in": "r²SCAN+D4", "starting_structure": "a measured one from the Crystallography Open Database", "before_relaxation": {"space_group": "Pbca", "cell": {"a": 12.654, "b": 12.89, "c": 12.725}, "sites": [["Cd", "8c", 0.041, 0.2146, 0.0735], ["Cd", "8c", 0.0881, 0.0579, 0.7902], ["Cd", "8c", 0.0947, 0.5178, 0.9304], ["Cd", "8c", 0.2032, 0.5928, 0.5745], ["P", "8c", 0.0531, 0.5476, 0.452], ["P", "8c", 0.0964, 0.102, 0.5982], ["I", "8c", 0.0631, 0.7485, 0.676], ["I", "8c", 0.1828, 0.0748, 0.247], ["I", "8c", 0.2471, 0.6812, 0.9296]]}}, "values": {"volume_Å3_per_atom": 29.0, "density_g_per_cm3": 5.68, "formation_energy_eV_per_atom": -0.455, "band_gap_eV": 1.99, "least_direct_gap_eV": 1.99, "magnetic_order": "none"}, "measured": ["Measured at an unlisted temperature: a = 12.654 Å, b = 12.890 Å and c = 12.725 Å (Rebbah et al., Acta Crystallographica B, 1980; COD 1001135). The relaxed volume is 0.6% larger. In the measured cell, the relaxed fractional coordinates put every atom within 0.05 Å of its measured place."], "notes_on_the_results": {"notes": ["Relaxed Cd₄P₂I₃: space group Pbca, 72 atoms in the primitive cell, 29.00 Å³ per atom, 5.68 g/cm³", "Neighbours: Cd1 has 2 P at 2.49 and 2.50 Å (167° apart) and 4 I at 3.25 to 3.53 Å [1 more I at 3.91 Å]. Cd2 has 2 P at 2.52 and 2.53 Å (157° apart) and 3 I (1 at 3.09, 1 at 3.14 and 1 at 3.44 Å) [1 more I at 3.89 Å]. Cd3 has 2 P at 2.64 and 2.67 Å, 2 I at 2.86 and 2.88 Å and 1 Cd at 3.01 Å [CdP₂I₂ tetrahedron, angles 92 to 115°]. Cd4 has 2 P at 2.53 and 2.56 Å (146° apart), 3 I (1 at 2.97, 1 at 3.07 and 1 at 3.55 Å) and 1 Cd at 3.46 Å [1 more I at 4.02 Å]. P1 has 1 P at 2.18 Å and 3 Cd (1 at 2.50, 1 at 2.52 and 1 at 2.53 Å). P2 has 5 Cd at 2.49 to 2.67 Å. I1 has 4 Cd at 2.97 to 3.53 Å. I2 and I3 have 4 Cd at 2.86 to 3.55 Å.", "Formation energy: −0.455 eV per atom, from hcp Cd (space group P6_3/mmc), black P (space group Cmce; measured enthalpies usually start from red P or else from white P, which lies higher) and solid I₂ (space group Cmce).", "Magnetism: no moments survive from a start with parallel spins.", "Band gap (r²SCAN+D4): 1.99 eV, direct, at Γ. Spin–orbit coupling, which is left out, may narrow this gap. In our tests on 207 iodides, pooled over methods from PBE and r²SCAN to hybrids and G₀W₀, it took 0.2 eV off the gap in the median, and up to 0.5."]}, "run_times": {"this_calculation": ["The learned potential PET-MAD, first guess at the structure, which DFT may not use (72 atoms): 16 s on 4 vCPUs (AMD EPYC).", "r²SCAN+D4 single point, 2 runs (72 atoms): 77 s (3×3×3 k-mesh) and 3.4 min (4 k-points, spin-polarised) on 16 vCPUs (Intel Xeon).", "r²SCAN+D4 relaxation (72 atoms, 4 k-points, 6 steps): 3.1 min on 16 vCPUs (Intel Xeon).", "r²SCAN+D4 single point with band energies, 2 runs (72 atoms, 4 k-points): 44 s (bands at 4 k-points) and 3.6 min (bands at 39 k-points) on 16 vCPUs.", "Together these used 3.2 vCPU-hours."]}}